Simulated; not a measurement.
{"formula": "ScFe5Al7", "space_group": "Imm2", "property": "Bader charges", "method": {"name": "r²SCAN, with Bader's analysis of the density", "program": "our DFT code", "known_error": "In our tests on over 100 crystals, our DFT code's and VASP's mean charges of an element differed by 0.01 e in the median, and by about 0.3 e at most, in perchlorates, where our DFT code's match a calculation with all the electrons."}, "notes": ["Sites are numbered by element in the order of the structure's list, and are given only where an element's atoms differ by 0.05 e or more.", "A Bader charge is not an oxidation state: in a salt it's usually smaller, and in an alloy it also counts how the atoms share the space.", "Our own script averages the atoms' charges, and gives any maximum of the density on a bond between two like atoms of a non-metal or metalloid to those atoms.", "Electrons between the atoms, as in an electride, count as an atom's unless the density has a maximum there.", "The remaining notes are on the crystal's structure and ground state.", "r²SCAN can give a metal moments that are too large, or that the real one lacks, and can choose the wrong order."], "structure": {"cell": {"a": 4.955, "b": 8.586, "c": 8.594}, "sites": [["Sc", "2a", 0, 0, 0], ["Fe", "2b", 0, 0.5, 0.2696], ["Fe", "8e", 0.2494, 0.2504, 0.7548], ["Al", "2a", 0, 0, 0.3421], ["Al", "2a", 0, 0, 0.6692], ["Al", "2b", 0, 0.5, 0.7294], ["Al", "4d", 0, 0.2954, 0.4994], ["Al", "4d", 0, 0.3395, 0.01]], "relaxed_in": "r²SCAN", "starting_structure": "a calculated one from the Alexandria database"}, "values": {"mean_charges_e": {"Sc": 1.52, "Fe": -1.6, "Al": 0.93}, "charges_of_unlike_sites_e": {"Fe1": -0.74, "Fe2": -1.82, "Al1": 0.69, "Al2": 0.94, "Al3": 1.07, "Al4": 1.04, "Al5": 0.85}, "mean_basin_volumes_Å3": {"Sc": 11.4, "Fe": 18.9, "Al": 11.0}}, "ground_state": {"method": "r²SCAN", "program": "our DFT code", "energy_above_hull_meV_per_atom": 0, "magnetic_order": "ferromagnetic"}, "run_times": {"this_property": ["Our DFT code, r²SCAN single point with Bader charges (13 atoms, 576 k-points, spin-polarised): 70 s on 16 vCPUs (AMD EPYC)."]}}